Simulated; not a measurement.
{"formula": "Cs2Mn(SO4)F3", "space_group": "P2_1/c", "property": "electric field gradients and quadrupole couplings", "method": {"name": "r²SCAN+U (U = 1.7 eV on Mn)", "program": "dft", "known_error": "In our tests on 74 crystals, none a known magnet or with a U, 83 quadrupole couplings lay typically 10% from the measured ones, but small ones can be far off, and in four salts with nearly degenerate d orbitals Fe's Mössbauer splittings were mostly 1.6 to 3 times too large."}, "notes": ["The gradients are for atoms at rest. Vzz is the tensor's principal value of largest size. A coupling is the size of eQVzz/h, for the isotope's tabulated quadrupole moment Q (Stone, IAEA, INDC(NDS)-0833, 2021). A site's number counts its element's sites in the structure's order.", "The gradients are those of the magnetic state, whose order, uneven filling of the orbitals or slight distortion can give a site a gradient or an asymmetry that the structure's symmetry forbids. Where it makes a site's atoms differ, the largest is given. An NQR line leaves out the hyperfine field of that order, which would split it.", "The remaining notes are on the crystal's structure and ground state.", "In our tests on oxides, the gap in r²SCAN with a U missed measured ones by 0.5 eV on average, and was about as often too wide as too narrow.", "r²SCAN+U can choose the wrong magnetic order, or give one to a crystal that really has none."], "caution": "Some of these results are doubtful; see the notes after them.", "values": {"sites": {"Cs1": {"Vzz_1e21_V_per_m2": -5.95, "asymmetry": 0.92, "isotope": "133Cs", "quadrupole_coupling_size_MHz": 0.493, "highest_NQR_line_MHz": 0.096}, "Cs2": {"Vzz_1e21_V_per_m2": -4.98, "asymmetry": 0.55, "isotope": "133Cs", "quadrupole_coupling_size_MHz": 0.413, "highest_NQR_line_MHz": 0.086}, "Mn1": {"Vzz_1e21_V_per_m2": -4.59, "asymmetry": 0.89, "Vzz_axis": "at 90° to its shortest bond (to F)", "isotope": "55Mn", "quadrupole_coupling_size_MHz": 36.6, "highest_NQR_line_MHz": 9.87}, "Mn2": {"Vzz_1e21_V_per_m2": -2.9, "asymmetry": 0.2, "Vzz_axis": "at 84° to its shortest bond (to F)", "isotope": "55Mn", "quadrupole_coupling_size_MHz": 23.1, "highest_NQR_line_MHz": 6.88}, "S": {"Vzz_1e21_V_per_m2": 3.31, "asymmetry": 0.7, "isotope": "33S", "quadrupole_coupling_size_MHz": 5.55, "highest_NQR_line_MHz": 2.99}, "O1": {"Vzz_1e21_V_per_m2": 13.8, "asymmetry": 0.17, "isotope": "17O", "quadrupole_coupling_size_MHz": 8.54, "highest_NQR_line_MHz": 2.55}, "O2": {"Vzz_1e21_V_per_m2": 12.9, "asymmetry": 0.07, "isotope": "17O", "quadrupole_coupling_size_MHz": 7.98, "highest_NQR_line_MHz": 2.39}, "O3": {"Vzz_1e21_V_per_m2": 13.0, "asymmetry": 0.03, "isotope": "17O", "quadrupole_coupling_size_MHz": 8.02, "highest_NQR_line_MHz": 2.41}, "O4": {"Vzz_1e21_V_per_m2": 14.3, "asymmetry": 0.33, "isotope": "17O", "quadrupole_coupling_size_MHz": 8.83, "highest_NQR_line_MHz": 2.6}, "F1": {"Vzz_1e21_V_per_m2": 10.8, "asymmetry": 0.1}, "F2": {"Vzz_1e21_V_per_m2": 8.92, "asymmetry": 0.49}, "F3": {"Vzz_1e21_V_per_m2": 10.6, "asymmetry": 0.08}}}, "structure": {"cell": {"a": 7.427, "b": 11.654, "c": 9.235, "beta": 92.79}, "sites": [["Cs", "4e", 0.2061, 0.1859, 0.3282], ["Cs", "4e", 0.286, 0.6879, 0.8208], ["Mn", "2a", 0, 0, 0], ["Mn", "2b", 0.5, 0, 0], ["S", "4e", 0.2519, 0.0023, 0.7066], ["O", "4e", 0.1048, 0.0492, 0.7936], ["O", "4e", 0.1856, 0.5924, 0.1149], ["O", "4e", 0.3303, 0.0954, 0.6244], ["O", "4e", 0.3965, 0.5491, 0.3102], ["F", "4e", 0.0254, 0.6529, 0.4627], ["F", "4e", 0.2378, 0.0042, 0.0906], ["F", "4e", 0.482, 0.1519, 0.9517]], "relaxed_in": "r²SCAN+U (U = 1.7 eV on Mn)", "starting_structure": "a measured one from the Crystallography Open Database"}, "ground_state": {"method": "r²SCAN+U", "program": "dft", "energy_above_hull_meV_per_atom": 0, "magnetic_order": "antiferromagnetic"}, "notes_on_the_results": {"notes": ["By Löwdin's projections, Mn1's d orbitals hold 4.88 electrons, and dxy + dx²−y² − (dxz + dyz)/2 − dz² is −0.47, with z along the axis of Vzz; Mn2's d orbitals hold 4.91 electrons, and dxy + dx²−y² − (dxz + dyz)/2 − dz² is −0.43, with z along the axis of Vzz. These counts move charge from anions to cations, so they compare only between sites with like neighbours, and to about 0.03 electron. A positive imbalance makes Vzz more positive, but uneven p orbitals, which aren't counted, often outweigh it.", "Where the asymmetry is near 1, Vzz's sign and axis say little.", "The remaining notes are on the crystal's structure and ground state.", "The electrons with a U may settle in several states, and this is the lowest that a search found in this cell."]}, "run_times": {"this_property": ["r²SCAN+U single point with electric field gradients (44 atoms, 48 k-points, spin-polarised): 2.1 min on 16 vCPUs (AMD EPYC).", "r²SCAN+U single point (44 atoms, 48 k-points, spin-polarised): 2.7 min on 16 vCPUs (AMD EPYC).", "Together these used 76 vCPU-minutes."]}}